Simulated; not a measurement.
{"formula": "Fr2TlInF6", "space_group": "Fm-3m", "property": "vacancy", "of": {"defect": "F vacancy", "charge": 0}, "method": {"name": "r²SCAN supercell, relaxed in a fixed cell", "program": "dft", "known_error": "In 25 pure metals the vacancy's energy was 0.3 eV from the measured one on average and up to 1.1 eV off, and five vacancies other than O's in compounds with a gap were 0.2 to 1.1 eV too low; no alloy or metallic compound was checked, and of magnetic compounds only two oxides, whose O vacancies were 0.3 and 0.9 eV too high."}, "notes": ["It is in a supercell of 60 atoms that repeats every 11.7 Å.", "In the compound the chemical potential of F is at most its element's, and wherever it is lower, the vacancy costs less by as much.", "Only the neutral defect was calculated, though in a crystal with a gap a charged one may cost less.", "The values leave out spin–orbit coupling.", "The remaining notes are on the crystal's structure and ground state.", "Nearly all the compounds of Fr from which the hull is built are copies of like elements' compounds, so a missing competing phase is likelier than usual.", "Without spin–orbit coupling, the gap in r²SCAN of a halide of Tl or Pb is typically about 10% too narrow.", "With spin–orbit coupling a gap in r²SCAN is usually too narrow, so it needn't be nearer the real one than the gap without."], "values": {"formation_energy_with_its_atom_put_in_its_element_eV": 5.26, "the_same_with_no_atom_moved_eV": 5.47, "element_as": "F₂ molecules", "change_of_net_moment_muB": 1.0}, "structure": {"cell": {"a": 9.521}, "sites": [["Fr", "8c", 0.25, 0.25, 0.25], ["Tl", "4a", 0, 0, 0], ["In", "4b", 0.5, 0.5, 0.5], ["F", "24e", 0.2811, 0, 0]], "relaxed_in": "r²SCAN", "starting_structure": "a guess, made by putting other elements into another crystal's structure, with its cell estimated from like compounds, by learned potentials and a fit to DFT's volumes"}, "ground_state": {"method": "r²SCAN", "program": "dft", "energy_above_hull_meV_per_atom": 0, "magnetic_order": "none"}, "notes_on_the_results": {"notes": ["Relaxing moves the nearest atom, In, by 0.20 Å inwards.", "The crystal's gap in r²SCAN is 4.69 eV, and the vacancy leaves 1.0 electrons in it, about 2.3 eV above the valence band, and 1.0 empty states in it, about 3.5 eV above the valence band.", "A learned potential (PET-OMat) didn't learn Fr, so DFT started from the undistorted crystal. Other minima weren't looked for, and one may be lower."]}, "run_times": {"this_property": ["Choice of a supercell: 2 s on 16 vCPUs (AMD EPYC).", "r²SCAN relaxation in a fixed cell, 3 runs (5 k-points): from 3.2 min (60 atoms, 4 steps) to 5.1 min (59 atoms, spin-polarised, 4 steps) on 16 vCPUs (Intel Xeon), summing to 13 min.", "r²SCAN single point, 4 runs (59 atoms, spin-polarised): from 1.7 min (5 k-points) to 4.3 min (18 k-points) on 16 vCPUs (Intel Xeon), summing to 9.6 min.", "r²SCAN single point, 2 runs (10 atoms): 8 s (30 k-points) and 14 s (108 k-points) on 4 vCPUs (Intel Xeon).", "Together these used 6.1 vCPU-hours.", "Its runs, timed or not, include those on the perfect crystal, but not any shared ones behind its element's energy."]}}